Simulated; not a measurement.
{"formula": "Bi6MoO12", "space_group": "R-3", "property": "orbital make-up of the electronic states", "method": {"name": "r²SCAN, with Löwdin's projections of the states", "program": "our DFT code", "known_error": "In our tests on 61 crystals, our DFT code and VASP agreed within 0.05 eV on a centre and 1 point on a share nine times in ten, but another choice of orbitals often changes a share by 10 to 60% of itself, and typically moves a centre by 0.1 eV, or by 0.3 for an early metal's d and 0.7 for a metal's p."}, "notes": ["Our DFT code projects the states on free atoms' orbitals, made orthogonal by Löwdin's method, and our own script averages over energy, so counts and shares are approximate.", "A shell's centre is the mean energy of the middle 80% of its filled states, over all its element's atoms, and its marks are the means around their 10% and 90% points. Its count includes its share of the bonds, so a formally empty shell has one too.", "What a shell has below the lowest energy that is counted, as in the 2s bands of N, O and F, is left out, so its count can be short.", "Energies are from the valence-band top, and states are counted down to −12 eV, or −17 for Bi 6s. A shell may have gaps between its marks, so its centre is a mean and needn't be a level. Weight in a distant band can pull a mark far out, and the centre too.", "The shares of the highest filled and the lowest empty state are means over any states that are degenerate with them. Those within 0.3 eV can differ, since a flatter band nearby can outweigh that state.", "The rest of the states lies in shells that aren't named, such as most elements' outer s, or in no orbital, as between the atoms. Most metals' empty p shells aren't projected on, so their neighbours' counts and shares take in part of that weight.", "These states are calculated without spin–orbit coupling, which would split Bi 6p.", "The remaining notes are on the crystal's structure and ground state.", "With spin–orbit coupling a gap in r²SCAN is usually too narrow, so it needn't be nearer the real one than the gap without."], "values": {"filled_shells": {"Bi 6s": {"electrons_per_atom": 1.7, "centre_eV": -8.14, "lower_mark_eV": -10.1, "upper_mark_eV": -0.9}, "Bi 6p": {"electrons_per_atom": 1.3, "centre_eV": -3.64, "lower_mark_eV": -5.3, "upper_mark_eV": -1.2}, "Mo 4d": {"electrons_per_atom": 3.4, "centre_eV": -4.41, "lower_mark_eV": -5.7, "upper_mark_eV": -1.9}, "O 2p": {"electrons_per_atom": 5.0, "centre_eV": -2.61, "lower_mark_eV": -5.7, "upper_mark_eV": -0.8}}, "shares_within_0.3_eV_of_the_valence_band_top_percent": {"O 2p": 75, "Bi 6s": 16, "Bi 6p": 6, "Mo 4d": 1, "the rest": 2}, "shares_within_0.3_eV_of_the_conduction_band_bottom_percent": {"Mo 4d": 54, "O 2p": 24, "Bi 6p": 16, "Bi 6s": 1, "the rest": 5}, "shares_of_the_highest_filled_state_percent": {"O 2p": 76, "Bi 6s": 17, "Bi 6p": 5, "the rest": 2}, "shares_of_the_lowest_empty_state_percent": {"Mo 4d": 57, "O 2p": 19, "Bi 6p": 19, "Bi 6s": 1, "the rest": 4}}, "structure": {"cell": {"a": 10.407, "c": 9.354}, "sites": [["Bi", "18f", 0.0472, 0.2387, 0.6599], ["Mo", "3a", 0, 0, 0], ["O", "18f", 0.0412, 0.1694, 0.8837], ["O", "18f", 0.0397, 0.2001, 0.3861]], "relaxed_in": "r²SCAN", "starting_structure": "a calculated one from the Alexandria database"}, "ground_state": {"method": "r²SCAN", "program": "our DFT code", "energy_above_hull_meV_per_atom": 31, "magnetic_order": "none"}, "notes_on_the_results": {"notes": ["The remaining notes are on the crystal's structure and ground state.", "Without spin–orbit coupling, a wide gap in r²SCAN of an oxide of Bi is typically within about 10% of the measured edge of absorption."]}, "run_times": {"this_property": ["Our DFT code, r²SCAN single point with density of states (19 atoms, 4×4×4 k-mesh, 9×9×9 k-mesh for the density of states): 21 s on 16 vCPUs (AMD EPYC)."]}}